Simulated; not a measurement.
{"formula": "CaMg3(CO3)4", "space_group": "R32", "property": "second-order optical susceptibility", "method": {"name": "r²SCAN perturbation theory to third order, for the electrons at low frequency with the ions held", "program": "The DFT code, with our own scripts for the figures over directions", "known_error": "In our tests on 17 crystals with gaps over 1.5 eV in r²SCAN, a main entry was typically 15% from the one measured with infrared light and at worst 3 times it, in NaNO₂, and small entries were far rougher."}, "notes": ["The response has local fields but no excitons, and keeps r²SCAN's own gap, which is about 5.8 eV on its k-mesh, though a mesh can miss the band edges.", "d is half of χ⁽²⁾, in Voigt's notation with x along a and z along c. Symmetry, and Kleinman's at low frequency, gives the entries that aren't listed, and all change sign in the inverted crystal.", "A powder's d is Kurtz and Perry's root mean square over orientations, which ignores phase matching. The largest d is a size, without its sign.", "Miller's ratio is the powder's d over the cube of the mean linear susceptibility.", "The remaining notes are on the crystal's structure and ground state.", "The gap in r²SCAN is typically 20 to 30% too narrow, by our tests."], "structure": {"cell": {"a": 9.507, "c": 7.773}, "sites": [["Ca", "3a", 0, 0, 0], ["Mg", "9d", 0.5438, 0, 0], ["C", "3b", 0, 0, 0.5], ["C", "9e", 0.4553, 0, 0.5], ["O", "9e", 0.5909, 0, 0.5], ["O", "9e", 0.8649, 0, 0.5], ["O", "18f", 0.0106, 0.2088, 0.1826]], "relaxed_in": "r²SCAN", "starting_structure": "a measured one from the Crystallography Open Database"}, "values": {"powder_d_pm_per_V": 1.07, "largest_d_with_pump_and_harmonic_polarised_alike_pm_per_V": 1.55, "light_polarised_for_that_d": "along a", "d_pm_per_V": {"d11": 1.55}, "refractive_indices_for_light_polarised": {"across c": 1.679, "along c": 1.511}, "miller_ratio_pm_per_V": 0.242}, "measured": ["Measured: refractive index 1.622 (huntite, at 589 nm, in the basal plane).", "Measured: refractive index 1.615 (huntite, at 589 nm, along c).", "Measured: refractive index 1.6218 (huntite, at 589 nm, in the basal plane, natural sample with minor Sr).", "Measured: refractive index 1.6147 (huntite, at 589 nm, along c, natural sample with minor Sr)."], "ground_state": {"method": "r²SCAN", "program": "dft", "energy_above_hull_meV_per_atom": 5, "magnetic_order": "none"}, "run_times": {"this_property": ["r²SCAN DFPT Raman tensors and χ⁽²⁾ with their ground state (20 atoms, 3×3×3 k-mesh, further k-points of its own for the field's response): 45 s on 16 vCPUs (AMD EPYC)."]}}